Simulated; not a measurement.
{"formula": "K", "space_group": "Im-3m", "property": "the elastic constants, and the bulk, shear and Young's moduli, in a hybrid", "method": {"name": "small strains in a hybrid, starting from the crystal as relaxed in r²SCAN0", "program": "dft", "run_in": "r²SCAN0", "as_run": ["There are no reliable elastic constants in r²SCAN0. The stiffness against some strain depends too strongly on the k-mesh. With 1,000 k-points on the coarse mesh in place of 729, some strain costs next to nothing, or lowers the energy."], "in_general": "The crystal is strained slightly along each independent direction, in the hybrid that relaxed it and its own magnetic order. Each cell's atoms are relaxed on a coarse k-mesh, and r²SCAN's change of stress on a fine one corrects for that, except in a magnetic or correlated insulator, or where a strain nearly closes r²SCAN's gap. The moduli are Hill's means at 0 K. The DFT code relaxes the crystal and each strained cell's atoms, and gives the stresses. Our own scripts combine them and fit the constants.", "caveats": ["Those differ slightly, which adds to the error of any difference between the runs, and can by itself fail a check."]}, "caution": "Some of these results are doubtful; see the notes after them.", "values": {"bulk_modulus_in_GPa": null, "shear_modulus_in_GPa": null, "Young's_modulus_in_GPa": null}, "structure": {"cell": {"a": 5.359}, "sites": [["K", "2a", 0, 0, 0]], "relaxed_in": "r²SCAN0", "starting_structure": "a measured one from the Crystallography Open Database"}, "notes_on_the_results": {"notes": ["There are no reliable elastic constants in r²SCAN0. The stiffness against some strain depends too strongly on the k-mesh. With 1,000 k-points on the coarse mesh in place of 729, some strain costs next to nothing, or lowers the energy.", "A linear fit to the stresses all the same gives, in GPa, C₁₁ = 4.2, C₁₂ = 3.1, C₄₄ = 3.1 (atoms relaxed under strains of about 2%). Hill's mean of those gives a bulk modulus of 3.5 GPa and a shear modulus of 1.6 GPa. These numbers may be far off, and don't count as results."]}, "run_times": {"this_calculation": ["r²SCAN relaxation in a fixed cell for the elastic constants (1 atom, 18×18×18 k-mesh, 1 step): 3 s on 4 vCPUs (AMD EPYC).", "r²SCAN relaxation in a fixed cell for the elastic constants, 2 runs (1 atom, 18×18×18 k-mesh, 1 step): 4 to 6 s each on 16 vCPUs (AMD EPYC).", "r²SCAN0 relaxation in a fixed cell for the elastic constants, 2 runs (1 atom, 9×9×9 k-mesh, 1 step): 31 to 53 s each on 16 vCPUs (AMD EPYC).", "r²SCAN single point for the elastic constants, 4 runs (1 atom): from 4 s (9×9×9 k-mesh) to 4 s (10×10×10 k-mesh) on 4 vCPUs (AMD EPYC), summing to 16 s.", "r²SCAN single point for the elastic constants, 2 runs (1 atom, 18×18×18 k-mesh): 7 s each on 4 vCPUs (AMD EPYC).", "r²SCAN0 single point for the elastic constants, 2 runs (1 atom, 10×10×10 k-mesh): 26 to 32 s each on 16 vCPUs (AMD EPYC).", "Together these used 43 vCPU-minutes."]}}